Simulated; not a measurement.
{"formula": "SrPdPtO6", "space_group": "P312", "property": "piezoelectric response", "method": {"name": "PBEsol+U (U = 2.5 eV on Pt), from the Berry phases and stresses of strained cells, the Born charges and the vibrations at Γ, at 0 K, in its magnetic order", "program": "dft", "known_error": "In our tests of r²SCAN on three crystals like wurtzite, d₃₃ was 2 to 20% from the measured one, and a soft crystal's coefficients, or those whose electrons' and atoms' parts largely cancel, can be much further off; none of those tests was on a magnet or was in PBEsol+U."}, "notes": ["The coefficients are the independent ones of one domain, in Voigt's notation, with x along a and y in the plane of a and b. e is for a held strain, and d for a free crystal. Both change sign in the inverted crystal.", "The values leave out spin–orbit coupling.", "The remaining notes are on the crystal's structure and ground state.", "With spin–orbit coupling a gap in r²SCAN is usually too narrow, so it needn't be nearer the real one than the gap without.", "The magnetic orders were compared without spin–orbit coupling, which is strong on Pt, and can change which is lowest.", "r²SCAN can choose the wrong magnetic order, or give one to a crystal that really has none."], "caution": "Some of these results are doubtful; see the notes after them.", "values": {"largest_longitudinal_e_C_per_m2": null, "largest_longitudinal_d_pC_per_N": null, "largest_shear_d_pC_per_N": null, "size_of_hydrostatic_d_pC_per_N": null, "largest_longitudinal_g_mV_m_per_N": null, "largest_thickness_coupling_k2_percent": null, "largest_shear_thickness_coupling_k2_percent": null, "largest_clamped_film_e31f_C_per_m2": null, "largest_harvesting_figure_GPa": null, "e_C_per_m2": null, "d_pC_per_N": null}, "structure": {"cell": {"a": 5.203, "c": 5.373}, "sites": [["Sr", "1a", 0, 0, 0], ["Pd", "1d", "1/3", "2/3", 0.5], ["Pt", "1f", "2/3", "1/3", 0.5], ["O", "6l", 0.3747, 0.0034, 0.7018]], "relaxed_in": "r²SCAN", "starting_structure": "a calculated one from the Alexandria database"}, "ground_state": {"method": "r²SCAN", "program": "dft", "energy_above_hull_meV_per_atom": 82, "magnetic_order": "antiferromagnetic"}, "notes_on_the_results": {"notes": ["In r²SCAN the gap is under 0.3 eV, so the crystal was relaxed again in PBEsol+U, with a U of 2.5 eV on Pt. These results are for that crystal, and the structure that is given is the one from which it began. The new cell is 1.3% smaller, and its gap on the k-mesh is 0.07 eV. Part of any difference from a crystal whose values are in another functional is then the functional's.", "The numbers that follow are only as calculated, and are too unsure to count as results. In PBEsol+U the gap is only 0.07 eV, under our limit of 0.1 eV, below which the response to a field may not be converged.", "Piezoelectric stress coefficients, with x along a and y in the plane of a and b: e₁₄ = 0.04 and e₂₂ = −0.63 C/m². Strain coefficients, for a free crystal, as calculated but too unsure to count: d₁₄ = −3.8 and d₂₂ = −8.4 pC/N.", "Elastic constants, with the atoms free and no field: C₁₁ = 188, C₁₂ = 107, C₁₃ = 65.0, C₃₃ = 99.1, C₄₄ = 39.6 and C₁₅ = −11.6 GPa.", "The longitudinal e is largest in size along the lattice's [1 −1 0], at −0.63 C/m². Of that, −0.18 comes from the electrons with the atoms held, and −0.45 from the atoms' shifts.", "A plate's most nearly longitudinal thickness vibration has a coupling k² of up to 0.5%, with the plate's normal along the lattice's [1 −1 0]. Along it, the static permittivity with the cell held is 51.1, and the stiffness against stretching is 188 GPa. A shear thickness vibration's k² is up to 2.2%, with the normal along (x, y, z) = (−0.99, 0.00, 0.16). Its motion is along (x, y, z) = (0.00, 1.00, 0.00), with an e of 0.61 C/m² in size and a stiffness at zero field of 36.6 GPa. The static permittivity along that normal is 50.3.", "In a film that its substrate holds in the plane, the transverse coefficient e₃₁,f, which is the charge on its faces for a stretch in the plane, is up to 0.99 C/m² in size, with the film's normal along the lattice's [1 −1 0]. With that normal, e₃₁,f is +0.99 C/m² for a stretch along (x, y, z) = (0.50, 0.87, 0.01), against +0.22 for one across that. Of the +0.99, +0.29 comes from the electrons with the atoms held, and +0.70 from the atoms' shifts. The harvesting figure e₃₁,f²/ε is up to 2.2 GPa, with the normal along the lattice's [1 −1 0], where the film's relative permittivity is 51.3.", "In size, the largest longitudinal d is 8.4 pC/N, along the lattice's [1 −1 0]. The largest voltage coefficient g of a plate with electrodes on its faces, which is d over the free crystal's permittivity, both along its normal, is 18.2 mV m/N, along the lattice's [1 −1 0]. The largest shear coefficient of any cut is 17.0 pC/N in size, with the field along (x, y, z) = (−0.99, 0.00, 0.11), and the shear in a plane that contains the field. The crystal isn't polar, so an equal pressure on all sides gives no polarisation.", "The remaining notes are on the crystal's structure and ground state.", "Without a U, the gap in r²SCAN of a compound with moments on an open d shell can be several times too narrow."]}, "run_times": {"this_property": ["PBEsol+U single point, 12 runs (18 atoms, spin-polarised): from 11 s (32 k-points, light settings) to 29 s (48 k-points) on 4 vCPUs (Intel Xeon), summing to 4.2 min.", "PBEsol+U single point (18 atoms, 500 k-points, spin-polarised): 15 s on 16 vCPUs (AMD EPYC).", "PBEsol+U search for the lowest filling of the orbitals, 2 runs (18 atoms, 12 k-points, spin-polarised, light settings): 7 to 10 s each on 4 vCPUs (Intel Xeon).", "PBEsol+U relaxation (18 atoms, 196 k-points, spin-polarised, 5 steps): 34 s on 16 vCPUs (Intel Xeon).", "PBEsol+U single point with band energies, 3 runs (18 atoms, 500 k-points, spin-polarised): from 21 s (bands at 51 k-points) to 65 s (bands at 145 k-points) on 16 vCPUs, summing to 1.9 min.", "PBEsol+U DFPT Γ-point phonons, permittivity and Born charges with their ground state (18 atoms, 196 k-points, 864-point k-mesh for the field's response in a reduced basis, spin-polarised): 17 min on 32 vCPUs (Intel Xeon).", "PBEsol+U DFPT permittivity and Born charges with their ground state (18 atoms, 726 k-points, further k-points of its own for the field's response, spin-polarised): 11 min on 16 vCPUs (Intel Xeon).", "PBEsol+U single point with Berry-phase polarisation, 5 runs (18 atoms, 405 k-points, spin-polarised): 95 s to 3.5 min each on 16 vCPUs, summing to 12 min.", "Together these used 16 vCPU-hours."]}}